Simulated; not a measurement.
{"subject": "A step of wet etching: the Ta–O bond of TaO(OH)₂–OTaO(OH)₂, attacked in water by water, helped by NH₃, with 3 further water molecules", "context": "The cluster is a free molecule that stands for one site of Ta₂O₅, with no lattice to hold it. A metal starts with at most four neighbours here, fewer than it has in many solids, and so may react far more easily than its film. Its levels include its uptake of water, which is taken to be fast, so they aren't like for like with a nonmetal's. It can take up only the case's own few waters, which it shares with any second metal, so it may still have too few. The etchant is met in ammonia and the SC-1 clean. Clusters and etchants are crossed systematically, so this needn't be a workable etch, and one step's rate isn't a film's etch rate.", "cluster_smiles": "[O]=[Ta]([OH])([OH])[O:2][Ta:1](=[O])([OH])[OH]", "etchant_smiles": "[OH2:3].N", "numbered_atoms": "1 is the centre, 2 leaves it, and 3 or an atom like it attacks. Protons on N, O, S and halogens are free to move, so the names are of the starting forms.", "total_charge": 0, "method": {"search": "A learned potential (OrbMol-v2), with a correction for the solvent that we fitted to DFT, searched at random for the complexes, intermediates and saddles, with protons passing directly or by way of the other molecules. It kept only paths on which the named etchant breaks the named bond, though a water may bind the centre too, and which leave the cluster's other bonds whole. So an attack by another of the molecules, on another bond or on a capping group may be faster. It also left out structures with a further bridge to a metal, which can be much lower. Most of that search ran on a quicker network that we taught to copy the potential, which then refined the lowest. A second search tried more of the waters on each metal, and other ways of sharing them and their protons, at the minima and saddles of the likelier paths, and a third did so again at those that then seemed to decide the barrier. DFT converged those that seemed clearly lower, and ωB97M-V chose among them. B3LYP-D4 binds each of a metal's ligands about 10 kJ/mol more weakly than ωB97M-V. That, and its liking for H₃O⁺, were then allowed for in choosing those forms, the paths and the side wells. All structures are closed shells, so no path by way of radicals, or of the solid's own electrons and holes, was searched.", "structures_and_vibrations": "B3LYP-D4 in PySCF, in a C-PCM continuum of water with SMD's radii (but at least 2 Å for metals), then converged the lowest candidates, followed each saddle downhill to both its ends by relaxations in short steps, and gave the vibrations, by differences of its forces. Its basis is def2-SVP on H to F, and def2-TZVP on heavier atoms without the main groups' f functions, with diffuse functions on N, chalcogens and halogens. Every structure, vibration and energy here is from DFT or beyond. ", "energies": "Final energies are single points by PySCF, in the def2-TZVPD basis with density fitting, in SMD's continuum of water at 25 °C, with SMD18's radii for Br and I and at least 2 Å for each metal. Elements past Kr have def2's scalar-relativistic core potentials, and there is no other relativity, no spin–orbit coupling and no counterpoise correction. The second continuum is C-PCM, with 1.2 times the van der Waals radii (1.32 Å for H, and at least 2.4 Å for metals) and no surface tensions. The values in a vacuum are on the same structures. There most ions with two or more negative charges don't bind their last electrons, which only the basis holds in. CCSD(T) is a composite estimate of its basis limit in a vacuum, with ωB97M-V's solvation energy added: Hartree–Fock in quadruple zeta, MP2's correlation extrapolated from triple and quadruple zeta (both by PySCF), and Psi4's DLPNO-CCSD(T) less its local MP2 in triple zeta, with its normal cut-offs, but for a tight one on pairs and looser ones on triples. The bases are jun-cc-pV(n+d)Z for H, B to F and Al to Cl, cc-pwCVnZ for the d block, and aug-cc-pwCVnZ less its highest diffuse shell for the heavier p block, with core potentials from Cu on. The d block's outer cores and the heavier p block's d shells are correlated, and other cores are frozen. On 14 small reactions of ours, the local approximation was 0.014 eV (0.6% of their mean size) from canonical CCSD(T) on average, and at most 0.04 eV (3%), and bound every complex a little too weakly.", "charges_and_bond_orders": "Charges, Wiberg's bond orders (both in intrinsic atomic orbitals) and frontier levels are ωB97M-V's in SMD. Atoms are numbered by their lines in that point's own structure, and angles are in degrees.", "free_energies": "A free energy adds to each method's energy the zero-point and thermal terms of a rigid rotor and harmonic oscillator, with Grimme's free-rotor entropy for soft modes, at 1 mol/L. Each state is the lowest arrangement that was found for it, with no symmetry number or entropy of conformers, so values are for one bond. Changes of conformer and of hydrogen bonds, the moves of protons away from an intermediate's centre or within the reactants' and products' complexes, and a metal's uptake of water are all taken to be fast.", "barriers_and_rates": "The barrier is the largest rise in free energy along the path, from the separate reactants, their complex, or any intermediate that is reached before that rise's top. B3LYP-D4, with estimated thermal terms, judges which minima off the path are so reached. But where such a minimum seemed deep enough to raise the barrier, and its way in lay within about 30 kJ/mol of that top, ωB97M-V at 25 °C settles it for all methods. Every method's barrier is along the path that is lowest by ωB97M-V, which needn't be its own lowest. Rates are Eyring's, with no tunnelling or recrossing. The continuum is that of pure water at 25 °C at every temperature, which is a rough stand-in for a hot or concentrated bath, and its own entropy is counted in the energy. Bringing molecules together costs a gas's entropy here, so a barrier from the separate reactants probably grows too fast with temperature, by roughly 15 kJ/mol in 100 K, and these rates give no reliable activation energy."}, "known_errors": "These calculations missed their check against measurements, in every method. On 31 measured rates of molecules in water, ωB97M-V's barriers are 13 kJ/mol (17%) off on average, which is over a hundredfold in rate. It orders 49 of 53 clearly different pairs of molecules' rates rightly, but its differences are about as far off as the measured ones are large. Against 19 etch rates of Si, Ge and their compounds, each taken as one site's barrier, it's 27 kJ/mol (30%) off, and orders only 16 of 21 clear pairs rightly, so it doesn't predict selectivities. Its 22 activation energies are 30 kJ/mol (51%) too low on average. No molecule tested an oxidation, fluoride's attack on Si, or any bond of Si or Ge but Si–O, and nothing tested HfO₂, ZrO₂, a low-k film or any III–V compound but AlN. For metals, ωB97M-V's barriers are 15 kJ/mol (29%) too low on average for eight exchanges on dissolved Al and Ga. Against nine etch rates of metals' oxides they are 44 (54%) too low, and order only 8 of 14 clear pairs rightly. Water's own path also runs in such a bath, so a barrier above water's doesn't mean that this etchant slows the step. In our own tests, three new searches in place of the one, with an earlier and less thorough way of following them up, moved 102 barriers by 4 kJ/mol (6%) on average, 13 of them by over 10, and by at most 26. Converging and vibrating the structures again in a triple-zeta basis on every atom moved 21 smaller cases' barriers by 1.2 kJ/mol (1.4%) on average, and by at most 4. The forces leave out the grid's response. Adding it, on a finer grid, moved 34 structures' free energies by 0.3 kJ/mol on average (0.4% of a typical barrier), and by at most 3.", "separate_reactants": {"about": "The zero of every level is the cluster alone at 1 mol/L, and the etchant together with its waters at 1 mol/L, each in the continuum. Its metal has taken up no more water there, so the other levels include any that it then binds.", "cluster": {"centre": "Ta6", "centre's_charge": 2.02, "centre's_neighbours": [{"atoms": "Ta6–O5", "group": "O(Ta), which leaves", "length_ang": 1.925, "bond_order": 0.86, "charge": -0.82, "hydrogen_bonds_accepted": 0}, {"atoms": "Ta6–O7", "group": "O", "length_ang": 1.758, "bond_order": 1.72, "charge": -0.82, "hydrogen_bonds_accepted": 0, "angle_from_the_leaving_atom": 108}, {"atoms": "Ta6–O8", "group": "OH", "length_ang": 1.923, "bond_order": 0.92, "charge": -0.82, "hydrogen_bonds_accepted": 0, "angle_from_the_leaving_atom": 110}, {"atoms": "Ta6–O9", "group": "OH", "length_ang": 1.923, "bond_order": 0.91, "charge": -0.82, "hydrogen_bonds_accepted": 0, "angle_from_the_leaving_atom": 110}], "highest_filled_eV": -11.182, "lowest_empty_eV": 0.544}, "etchant_with_its_waters": {"molecules": "NH₃ + 4 H₂O", "highest_filled_eV": -10.638, "imaginary_modes_counted_as_real_per_cm": ["34i"]}}, "mechanism": "hydrolysis, in which the metal's uptake of water isn't counted as a step of its own", "lowest_path_found": [{"point": "the reactants' complex", "molecules": "Ta₂H₁₁O₁₁⁻ + NH₄⁺", "free_energy_at_25_C_kJ_per_mol": {"ωB97M-V": -121.0, "PBE0-D3(BJ)": -98.5, "r²SCAN-D4": -122.2, "LC-ωPBE-D3(BJ)": -124.9, "ωB97M-V in C-PCM": -171.6}, "energy_without_thermal_terms_by_ωB97M-V_kJ_per_mol": -197.4, "centre": "Ta6", "centre's_charge": 1.89, "centre's_neighbours": [{"atoms": "Ta6–O5", "group": "O(Ta), which leaves", "length_ang": 2.01, "bond_order": 0.65, "charge": -0.81, "hydrogen_bonds_accepted": 0}, {"atoms": "Ta6–O7", "group": "O", "length_ang": 1.796, "bond_order": 1.55, "charge": -0.84, "hydrogen_bonds_accepted": 1, "angle_from_the_leaving_atom": 98}, {"atoms": "Ta6–O8", "group": "OH", "length_ang": 1.992, "bond_order": 0.77, "charge": -0.88, "hydrogen_bonds_accepted": 0, "angle_from_the_leaving_atom": 91}, {"atoms": "Ta6–O9", "group": "OH", "length_ang": 1.989, "bond_order": 0.77, "charge": -0.88, "hydrogen_bonds_accepted": 0, "angle_from_the_leaving_atom": 160}, {"atoms": "Ta6–O12", "group": "OH", "length_ang": 2.071, "bond_order": 0.57, "charge": -0.86, "hydrogen_bonds_accepted": 1, "angle_from_the_leaving_atom": 82}, {"atoms": "Ta6–O13", "group": "OH₂", "length_ang": 2.423, "bond_order": 0.21, "charge": -0.76, "hydrogen_bonds_accepted": 0, "angle_from_the_leaving_atom": 79}]}, {"point": "held point 1", "what": "No lower saddle was found for this part, in which Ta6–O5 breaks. In its place this is the structure relaxed with O5–Ta6 held apart, from which DFT falls to the bonded side when it's let go.", "force_left_on_that_bond_eV_per_ang": 0.03, "free_energy_at_25_C_kJ_per_mol": {"ωB97M-V": -54.8, "PBE0-D3(BJ)": -39.0, "r²SCAN-D4": -60.7, "LC-ωPBE-D3(BJ)": -59.7, "ωB97M-V in C-PCM": -87.4}, "energy_without_thermal_terms_by_ωB97M-V_kJ_per_mol": -134.8, "centre": "Ta6", "centre's_charge": 1.93, "centre's_neighbours": [{"atoms": "Ta6–O5", "group": "OH(Ta), which leaves", "length_ang": 3.739, "bond_order": 0, "charge": -0.82, "hydrogen_bonds_accepted": 0}, {"atoms": "Ta6–O7", "group": "O", "length_ang": 1.778, "bond_order": 1.64, "charge": -0.86, "hydrogen_bonds_accepted": 0, "angle_from_the_leaving_atom": 179}, {"atoms": "Ta6–O8", "group": "OH", "length_ang": 1.992, "bond_order": 0.76, "charge": -0.89, "hydrogen_bonds_accepted": 0, "angle_from_the_leaving_atom": 79}, {"atoms": "Ta6–O9", "group": "OH", "length_ang": 2.051, "bond_order": 0.6, "charge": -0.86, "hydrogen_bonds_accepted": 1, "angle_from_the_leaving_atom": 72}, {"atoms": "Ta6–O12", "group": "OH", "length_ang": 1.957, "bond_order": 0.85, "charge": -0.86, "hydrogen_bonds_accepted": 0, "angle_from_the_leaving_atom": 75}, {"atoms": "Ta6–O14", "group": "OH", "length_ang": 2.035, "bond_order": 0.64, "charge": -0.88, "hydrogen_bonds_accepted": 1, "angle_from_the_leaving_atom": 73}]}, {"point": "the products' complex", "molecules": "TaH₇O₆ + TaH₄O₅⁻ + NH₄⁺", "free_energy_at_25_C_kJ_per_mol": {"ωB97M-V": -58.4, "PBE0-D3(BJ)": -43.8, "r²SCAN-D4": -63.6, "LC-ωPBE-D3(BJ)": -64.0, "ωB97M-V in C-PCM": -90.9}, "energy_without_thermal_terms_by_ωB97M-V_kJ_per_mol": -143.0, "centre": "Ta6", "centre's_charge": 1.95, "centre's_neighbours": [{"atoms": "Ta6–O5", "group": "OH(Ta), which leaves", "length_ang": 3.837, "bond_order": 0, "charge": -0.84, "hydrogen_bonds_accepted": 2}, {"atoms": "Ta6–O7", "group": "OH", "length_ang": 2.034, "bond_order": 0.64, "charge": -0.88, "hydrogen_bonds_accepted": 1}, {"atoms": "Ta6–O8", "group": "OH", "length_ang": 1.94, "bond_order": 0.89, "charge": -0.85, "hydrogen_bonds_accepted": 0}, {"atoms": "Ta6–O9", "group": "OH", "length_ang": 2.049, "bond_order": 0.62, "charge": -0.85, "hydrogen_bonds_accepted": 1}, {"atoms": "Ta6–O12", "group": "O", "length_ang": 1.776, "bond_order": 1.66, "charge": -0.84, "hydrogen_bonds_accepted": 0}, {"atoms": "Ta6–O14", "group": "OH", "length_ang": 2.031, "bond_order": 0.65, "charge": -0.88, "hydrogen_bonds_accepted": 1}]}], "barrier": {"at_25_C_kJ_per_mol": {"ωB97M-V": 66.2, "PBE0-D3(BJ)": 59.4, "r²SCAN-D4": 61.5, "LC-ωPBE-D3(BJ)": 65.2, "ωB97M-V in C-PCM": 84.1}, "range_over_the_methods_kJ_per_mol": 24.7, "that_range_as_percent_of_ωB97M-V's_barrier": 37, "by_ωB97M-V_it_runs": "from the reactants' complex to held point 1", "its_parts_by_ωB97M-V_kJ_per_mol": {"energy_in_a_vacuum": 177.3, "the_continuum": -114.8, "zero_point_energy": 0.8, "thermal_enthalpy": -2.9, "minus_T_times_entropy": 5.6}, "the_same_rise_by_the_structures'_B3LYP-D4_kJ_per_mol": 60.0}, "rates": [{"celsius": 25, "barrier_by_ωB97M-V_kJ_per_mol": 66.2, "log10_of_the_rate_per_second_with_1_mol_per_L_of_etchant": {"ωB97M-V": 1.2, "PBE0-D3(BJ)": 2.4, "r²SCAN-D4": 2.0, "LC-ωPBE-D3(BJ)": 1.4, "ωB97M-V in C-PCM": -1.9}}, {"celsius": 80, "barrier_by_ωB97M-V_kJ_per_mol": 67.4, "log10_of_the_rate_per_second_with_1_mol_per_L_of_etchant": {"ωB97M-V": 2.9, "PBE0-D3(BJ)": 3.9, "r²SCAN-D4": 3.6, "LC-ωPBE-D3(BJ)": 3.0, "ωB97M-V in C-PCM": 0.2}}], "net_reaction": {"about": "That bond's reaction with the neutral reagent, between separate molecules in the continuum with no explicit water, each at 1 mol/L but for water, which is pure. Against eight measured equilibria, ωB97M-V's net reactions are 28 kJ/mol (109%) too favourable for the four in which HF replaces a borate's OH, and 6 (47%) off on average for the rest.", "smiles": "O + [O]=[Ta]([OH])([OH])[O][Ta](=[O])([OH])[OH] >> [O]=[Ta]([OH])([OH])[OH] + [O]=[Ta]([OH])([OH])[OH]", "free_energy_at_25_C_kJ_per_mol": {"ωB97M-V": 5.1, "PBE0-D3(BJ)": 6.6, "r²SCAN-D4": 5.2, "LC-ωPBE-D3(BJ)": 6.6, "CCSD(T)": 13.6, "ωB97M-V in C-PCM": 5.5}, "energy_without_thermal_terms_by_ωB97M-V_kJ_per_mol": 28.0}, "starts_in_the_search": 11968, "doubts": ["Some of these results are doubtful; see the notes after them."], "series": ["MO(OH)₂–OMO(OH)₂, in which what changes is the element M", "TaO(OH)₂–OTaO(OH)₂ with each etchant"], "structures_ang": {"the separate cluster": ["O -0.142 1.440 -2.378", "Ta -0.532 1.682 -0.681", "O -2.404 2.093 -0.513", "O 0.510 3.146 0.005", "O -0.118 0.062 0.274", "Ta 0.558 -1.716 0.570", "O 1.246 -2.305 -0.937", "O -0.866 -2.887 1.118", "O 1.922 -1.690 1.924", "H -3.028 2.115 -1.255", "H 1.171 3.635 -0.509", "H -1.169 -3.655 0.610", "H 2.852 -1.922 1.772"], "the reactants' complex": ["O 0.001 -3.162 -1.751", "Ta -0.562 -1.639 -0.647", "O 0.529 -2.380 0.896", "O -2.250 -2.431 -0.115", "O -0.604 -0.010 0.303", "Ta 0.154 1.530 1.350", "O -0.738 2.863 0.541", "O -1.134 1.198 2.832", "O 1.410 2.581 2.478", "O 1.442 -0.824 -1.347", "N -1.730 2.051 -1.948", "O 1.724 1.295 0.021", "O 1.243 -0.345 2.431", "O -1.255 -0.662 -2.263", "H 1.028 -3.202 0.790", "H -1.265 2.588 -2.688", "H -0.933 0.510 3.483", "H 2.143 2.164 2.953", "H 2.185 -1.434 -1.223", "H 1.663 0.029 -0.818", "H -1.370 2.366 -1.011", "H -1.545 1.024 -2.091", "H -2.738 2.227 -2.003", "H 0.817 -3.400 -2.211", "H 2.605 1.567 0.313", "H 1.060 -1.178 1.904", "H 2.209 -0.264 2.469", "H -1.220 -1.059 -3.145", "H -2.868 -2.004 0.496"], "held point 1": ["O 2.981 -0.644 -2.010", "Ta 1.726 0.361 -0.881", "O 0.623 0.924 -2.301", "O 0.760 1.308 0.657", "O 0.677 -1.182 -0.324", "Ta -2.868 -0.070 -0.745", "O -4.546 0.484 -0.940", "O -2.976 -1.948 -1.400", "O -1.881 0.336 -2.496", "O 3.076 -0.433 0.866", "N -0.638 0.040 2.686", "O -1.933 1.497 -0.039", "O 2.993 1.859 -0.775", "O -2.699 -0.849 1.127", "H -2.008 -0.317 -3.200", "H 1.078 2.180 0.932", "H -2.184 -2.506 -1.431", "H 3.866 -0.931 -1.742", "H 3.999 -0.132 0.839", "H 3.116 -1.400 0.950", "H -0.017 0.531 1.993", "H -0.957 0.702 3.399", "H -0.123 -0.720 3.143", "H 0.513 -1.561 0.549", "H -0.970 1.487 0.170", "H 3.174 2.416 -0.006", "H -0.368 0.698 -2.405", "H -1.467 -0.351 2.156", "H -2.948 -1.779 1.226"], "the products' complex": ["O 3.168 -0.223 -1.543", "Ta 2.012 0.462 -0.095", "O 0.864 1.312 -1.824", "O 0.559 1.154 0.912", "O 0.897 -1.237 -0.429", "Ta -2.632 0.268 -0.448", "O -2.092 1.642 0.951", "O -1.664 -1.121 -1.393", "O -1.683 1.626 -1.653", "O 2.944 -0.305 1.429", "N -0.397 -1.806 1.966", "O -4.299 0.349 -1.056", "O 3.061 2.122 -0.150", "O -2.898 -0.869 1.213", "H 1.056 0.936 -2.697", "H 2.917 -0.878 -2.209", "H -0.715 -1.222 -1.112", "H -1.857 2.564 -1.479", "H -0.402 1.397 0.973", "H 3.845 -0.654 1.356", "H 0.019 -1.241 2.713", "H 0.161 -1.683 1.083", "H -1.380 -1.478 1.774", "H 1.343 -1.981 -0.859", "H -2.452 1.478 1.835", "H 3.679 2.360 -0.856", "H -0.149 1.435 -1.762", "H -0.402 -2.789 2.252", "H -3.503 -1.619 1.108"]}, "notes_on_the_results": {"doubts": ["The highest point of the climb is held point 1, and no saddle, so the barrier is only a rough one."]}, "run_times": ["search by a learned potential (OrbMol-v2) plus a model of solvation (29 atoms): 832 s on 32 vCPUs (AMD EPYC).", "convergence of saddles, with the descents to their ends, by B3LYP-D4 in C-PCM water, in PySCF, 2 runs (29 atoms): 708 to 808 s each on 16 vCPUs (AMD EPYC).", "relaxation of the lowest candidates by B3LYP-D4 in C-PCM water, in PySCF, 4 runs (29 atoms): 398 to 722 s each on 16 vCPUs (AMD EPYC, Intel Xeon).", "search by a learned potential (OrbMol-v2) plus a model of solvation, 5 runs (13 to 29 atoms): 181 to 785 s each on 16 vCPUs (AMD EPYC).", "vibrations by B3LYP-D4 in C-PCM water, in PySCF, 3 runs (29 atoms): 989 to 1,004 s each on 32 vCPUs (AMD EPYC, Intel Xeon).", "def2-TZVPD single points in PySCF, in four functionals in SMD water, and in ωB97M-V also in C-PCM and a vacuum, 6 runs (29 atoms): 1,003 to 1,289 s each on 8 vCPUs (AMD EPYC).", "relaxation of the lowest candidates by B3LYP-D4 in C-PCM water, in PySCF (13 atoms): 449 s on 8 vCPUs (AMD EPYC).", "vibrations by B3LYP-D4 in C-PCM water, in PySCF (13 atoms): 232 s on 16 vCPUs (AMD EPYC).", "relaxation of the lowest candidates by B3LYP-D4 in C-PCM water, in PySCF, 7 runs (3 to 16 atoms): 17 to 155 s each on 4 vCPUs (AMD EPYC).", "vibrations by B3LYP-D4 in C-PCM water, in PySCF, 4 runs (3 to 16 atoms): 7 to 268 s each on 4 vCPUs (AMD EPYC).", "def2-TZVPD single points in PySCF, in four functionals in SMD water, and in ωB97M-V also in C-PCM and a vacuum, 5 runs (3 to 16 atoms): 18 to 359 s each on 4 vCPUs (AMD EPYC).", "search by a learned potential (OrbMol-v2) plus a model of solvation, 2 runs (3 to 8 atoms): 10 to 170 s each on 4 vCPUs (AMD EPYC)."]}